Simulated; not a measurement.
{"formula": "LaScAu4", "space_group": "P4/mmm", "property": "optical response and colour of a metal", "method": {"name": "r²SCAN", "program": "dft", "known_error": "In our tests on 21 metals, its reflectance near 633 nm missed the measured one by 4 percentage points in the median, but by 19 to 28 in copper, TiN and AuAl₂, and in an earlier test by 38 in VN."}, "notes": ["The spectrum is that of independent particles, without local fields or spin–orbit coupling. The free electrons' damping isn't calculated, but taken as 0.1 eV. The transitions between bands are smeared by 0.1 eV, and their lifetimes, which would smooth peaks and dips, are left out.", "A reflectance is a flat surface's at normal incidence, and the colour is that of its mirror reflection in daylight. They and ε are means over polarisations. The film is free-standing and has that mean ε, and the sunlight is AM1.5G. The sphere is far smaller than the wavelength, and a value for a range is a mean over photon energy. The dip is the lowest clear local minimum from 390 to 750 nm, and its place is only rough.", "r²SCAN puts the filled d bands of Au too high, so any transitions from them begin too low, in a true metal by some tenths of an eV. r²SCAN misplaces the f levels of La, so the transitions from or to them are unreliable.", "The lowest plasmon is taken as the first energy at which ε₁ rises through zero with an ε₂ under 2, or under 5 if that zero is sharp. The strongest peak of energy loss can lie far higher. Over 8 eV ε₁ often grazes zero, so the plasmon can be many eV wide, and another zero could have counted. Its energy hasn't been tested against measurement."], "structure": {"cell": {"a": 3.686, "c": 9.263}, "sites": [["La", "1a", 0, 0, 0], ["Sc", "1d", 0.5, 0.5, 0.5], ["Au", "2g", 0, 0, 0.3483], ["Au", "2h", 0.5, 0.5, 0.1911]], "relaxed_in": "r²SCAN", "starting_structure": "a calculated one from the Alexandria database"}, "values": {"unscreened_plasma_energy_of_free_electrons_eV": 4.21, "polarisation_of_plasmon_and_onset": "none, as they are those of the mean ε", "lowest_plasmon_eV": 10.93, "interband_onset_eV": null, "reflectance_percent": {"450 nm": 49, "550 nm": 44, "633 nm": 48, "650 nm": 51}, "permittivity_at_633_nm": {"ε1": -0.95, "ε2": 12}, "dip_in_reflectance": {"wavelength_nm": 580, "reflectance_percent": 43}, "interband_ε2": {"0.5 eV": 54, "0.75 eV": 23, "1 eV": 22, "1.25 eV": 26, "1.5 eV": 28, "2 eV": 12, "3 eV": 9.4, "5 eV": 12}, "plasmonic_quality_−ε1/ε2_at_633_nm": 0.08, "colour_CIELAB": {"L*": 73, "a*": 0, "b*": -3, "C*": 3}, "sunlight_absorbed_by_an_opaque_piece_percent": 45, "daylight_through_a_10_nm_film_percent": 32, "width_of_hyperbolic_range_eV": 0.0, "absorption_of_a_small_sphere_in_water_um2_per_um3": {"400 to 700 nm": 20, "700 to 1350 nm": 5.8}, "mean_interband_ε2_from_800_to_2500_nm": 28}, "ground_state": {"method": "r²SCAN", "program": "dft", "energy_above_hull_meV_per_atom": 87, "magnetic_order": "none"}, "notes_on_the_results": {"notes": ["The mean ε₁ first rises through zero at 1.00 eV, but with an ε₂ of 24 that is too damped to count as a plasmon. The lowest zero that is sharp, or has little loss, is the plasmon at 10.93 eV.", "Up to 8 eV, the mean ε₂ of the transitions between bands has local peaks of 30 at 1.4 eV and 12 at 5.0 eV. It is already over 1 at 0.3 eV, the lowest energy that is looked at, so no onset is given. A clear window, in which it stays under 1 just above the plasmon, is looked for only where the plasmon lies under 5 eV.", "At 633 nm, by axis, ε is −2.8 + 11i across c and 2.7 + 14i along c. Depending on the polarisation, it reflects 50% across c and 45% along c, a contrast of 5 points.", "Between 0.5 and 5 eV, a small sphere of it in water absorbs with its most prominent peak at 3.16 eV, where its cross-section for each volume is 33 μm² per μm³ and ε is 0.50 + 6.8i. By 5 eV that cross-section has risen further, to 42. The sphere's plasmon needs ε₁ near −3.5 and a small ε₂.", "From 2.26 eV to 2.72 eV, ε₁ is negative for one polarisation and positive for another, and that is the widest of several such stretches. But to count as hyperbolic it has to be larger in size than ε₂ in both, and no such range is 0.05 eV wide. Within that stretch it comes nearest at 2.38 eV, where ε is 4.4 + 12i across c and −7.3 + 20i along c."]}, "run_times": {"this_property": ["r²SCAN single point with independent-particle optics (6 atoms, 486 k-points, 105 bands, k·p interpolation between the k-points): 44 s on 4 vCPUs (AMD EPYC)."]}}